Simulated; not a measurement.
{"material": "ScCo on SiGe(110)", "family": "metallic compounds on silicon and germanium", "design": {"semiconductor": "SiGe", "face": "(110)", "contact": "ScCo"}, "name": "ScCo on SiGe(110)", "semiconductor": "SiGe", "semiconductor_face": "(110)", "contact": "ScCo", "contact_structure": "relaxed from COD 1523971", "contact_space_group": "Pm-3m", "spin": "none, so any magnetic order is left out", "terminating_element": null, "segregated_element": null, "method": "Periodic cells of alternating semiconductor and contact, each with two interfaces and its own orientation of the contact, which takes the strain. The learned potential PET-MAD chose each cell's endings and arrangement. Our DFT code then relaxed all but the semiconductor's middle in r²SCAN (PAW, 480 eV). A barrier joins r²SCAN's Fermi level to the bulk's HSE06 band edges through the electrostatic potential in that middle, with spin–orbit coupling in the valence edge. It and the interface energy are means of the cell's two interfaces. The interface energy is against the bulk semiconductor and the strained contact, whose strain energy is the learned potential's, at the chemical potentials given, which are in the middle of any range that is left free, and against the pure element for any added atoms. That with no reservoir has each cell at the potentials that favour it least, of those that the two crystals allow. A relaxation has settled once its forces are under 0.12 eV/Å and the next step promises under 0.03 eV, or once they are under 0.35 eV/Å and two steps have gained under 0.03 eV.", "check_against_measurements": {"summary": "This method failed its comparison with measurements on such contacts. Against published barriers of 12 compound contacts on Si and Ge, half of them sputtered nitrides and most with one reading, it was 0.30 eV off (root mean square). The difference between two contacts was 0.36 eV off, which is worse than the 0.26 eV of predicting none, and had the right sign in only 7 of 18 pairs that differ by 0.2 eV or more. Three of the nitrides, including the worst miss, had an amorphous layer at the interface, which the calculation lacks, but it fails without them too. SiGe and interface energies are unchecked. So these values are this method's, and aren't known to be a real contact's.", "properties": {}}, "notes": ["every interface is clean and at 0 K; the search lets the outer 3 to 4 Å of each crystal mix, which for a reactive metal can take up most or all of the contact, as that may be only 11 Å thick", "the search is short and can miss the lowest arrangement, and the barriers have no image lowering or band bending", "the k-mesh is shifted to leave out the zone's centre, so states at a band's very edge aren't sampled; a negative barrier means that the Fermi level lies in the band, and its size is rough", "VASP supplied the band edges' small steps from the k-mesh to the true extrema, and the spin–orbit shift", "SiGe is an ordered crystal, which stands for the alloy with equal parts"], "caution": "Some of these results are doubtful; see the notes after them.", "electron_barrier_eV": 0.38, "hole_barrier_eV": 0.66, "hse06_band_gap_eV": 1.03, "interface_energy_J_per_m2": -0.63, "interface_energy_with_no_reservoir_J_per_m2": -0.38, "values_are": "means over the cells", "cells_without_a_result": 0, "barrier_standard_error_eV": 0.14, "barrier_standard_error_is": "from the 0.14 eV by which such a contact's cells usually scatter", "chemical_potentials_against_the_elements_eV": {"Si": 0.01, "Ge": 0.01, "Sc": -0.32, "Co": -0.32}, "cells": [{"contact_face": "(110)", "contact_strains_percent": [2.0, 2.0], "area_angstrom2": 43.5, "formula": "Co18Ge26Sc22Si28", "electron_barrier_eV": 0.38, "hole_barrier_eV": 0.66, "interface_energy_J_per_m2": -0.63, "k_mesh": [6, 4, 1], "largest_force_eV_per_angstrom": 0.081, "relaxation_settled": true, "thickest_mixed_layer_angstrom": 3.2, "contact_atoms": 40, "contact_atoms_over_3.6_angstrom_from_the_semiconductors": 17, "structure_from_the_learned_potential": {"lattice_angstrom": [[0.0, 5.545, 0.0], [-7.841, 0.0, 0.0], [2.117, 0.004, 40.066]], "species": ["Co", "Sc", "Sc", "Sc", "Co", "Co", "Si", "Si", "Ge", "Co", "Sc", "Sc", "Ge", "Si", "Sc", "Ge", "Si", "Si", "Ge", "Si", "Si", "Ge", "Ge", "Si", "Si", "Ge", "Ge", "Si", "Si", "Ge", "Ge", "Si", "Si", "Ge", "Ge", "Si", "Si", "Ge", "Ge", "Si", "Si", "Ge", "Ge", "Si", "Si", "Ge", "Ge", "Si", "Si", "Ge", "Ge", "Ge", "Ge", "Si", "Si", "Si", "Si", "Ge", "Ge", "Ge", "Sc", "Sc", "Ge", "Sc", "Co", "Co", "Si", "Sc", "Si", "Si", "Co", "Sc", "Co", "Sc", "Co", "Sc", "Co", "Co", "Co", "Sc", "Sc", "Sc", "Co", "Co", "Co", "Sc", "Sc", "Sc", "Co", "Co", "Co", "Sc", "Sc", "Sc"], "cartesian_positions_angstrom": [[-2.191, 4.807, -15.486], [-4.676, 5.565, -15.429], [-7.496, 4.01, -15.196], [-2.164, 2.082, -15.351], [-4.481, 2.986, -15.36], [-7.829, 0.964, -15.122], [-6.04, 1.934, -14.225], [-1.464, 5.658, -13.545], [-3.312, 3.951, -13.508], [-5.65, 3.908, -13.231], [-3.824, 1.357, -12.389], [-7.689, 1.749, -12.138], [-7.518, 4.459, -11.994], [-5.118, 3.442, -11.141], [-2.191, 4.109, -11.026], [-1.949, 1.49, -10.082], [-5.892, 1.573, -9.815], [-7.782, 5.653, -9.83], [-4.277, 5.369, -9.835], [-1.95, 2.726, -7.975], [-5.871, 2.764, -7.813], [-7.828, 4.171, -7.886], [-3.904, 4.136, -7.756], [-3.9, 0.026, -5.859], [-0.017, -0.011, -5.896], [-5.894, 1.366, -5.866], [-1.944, 1.413, -5.917], [-1.96, 2.772, -3.921], [-5.881, 2.772, -3.921], [-3.921, 4.158, -3.921], [0.0, 4.158, -3.921], [0.0, 0.0, -1.96], [-3.921, 0.0, -1.96], [-1.96, 1.386, -1.96], [-5.881, 1.386, -1.96], [-5.881, 2.772, 0.0], [-1.96, 2.772, 0.0], [0.0, 4.158, 0.0], [-3.921, 4.158, 0.0], [-3.921, 0.0, 1.96], [0.0, 0.0, 1.96], [-5.881, 1.386, 1.96], [-1.96, 1.386, 1.96], [-1.96, 2.772, 3.921], [-5.881, 2.772, 3.921], [-3.921, 4.158, 3.921], [0.0, 4.158, 3.921], [0.002, 0.02, 5.853], [-3.93, -0.01, 5.903], [-1.971, 1.39, 5.892], [-5.876, 1.391, 5.894], [-7.824, 4.156, 7.773], [-3.939, 4.115, 7.86], [-1.945, 2.773, 7.86], [-5.905, 2.72, 7.906], [-0.06, 5.498, 9.76], [-3.96, 5.499, 9.832], [-1.922, 1.49, 9.872], [-5.948, 1.508, 10.015], [-0.844, 3.984, 11.426], [-3.817, 1.803, 11.867], [-6.027, 4.212, 12.123], [-3.296, 4.596, 12.078], [-0.064, 1.438, 12.256], [-4.219, 0.324, 13.941], [-3.894, 3.239, 13.934], [-5.832, 2.155, 13.949], [-1.299, 4.377, 14.07], [-2.212, 1.698, 14.144], [-6.611, 5.536, 14.46], [-5.351, 1.213, 16.077], [-0.104, 2.024, 16.041], [-2.627, 2.913, 16.143], [-5.253, 3.874, 16.139], [-7.867, 4.834, 16.256], [-2.768, 0.184, 16.317], [-4.004, 4.806, 18.344], [-1.361, 1.123, 18.286], [-6.596, 2.963, 18.252], [-3.999, 2.082, 18.349], [-1.365, 3.864, 18.34], [-6.563, 0.205, 18.298], [-2.714, 2.942, 20.461], [-0.047, 4.825, 20.398], [-5.272, 1.126, 20.468], [-2.707, 0.232, 20.47], [-0.035, 2.013, 20.406], [-5.29, 3.865, 20.482], [-1.36, 1.12, 22.578], [-6.58, 2.986, 22.613], [-4.0, 4.777, 22.626], [-1.345, 3.851, 22.444], [-6.599, 0.201, 22.532], [-4.012, 2.044, 22.76]]}, "structure_relaxed_in_r2scan": {"lattice_angstrom": [[0.0, 5.545, 0.0], [-7.841, 0.0, 0.0], [2.153, 0.001, 40.086]], "species": ["Co", "Sc", "Sc", "Sc", "Co", "Co", "Si", "Si", "Ge", "Co", "Sc", "Sc", "Ge", "Si", "Sc", "Ge", "Si", "Si", "Ge", "Si", "Si", "Ge", "Ge", "Si", "Si", "Ge", "Ge", "Si", "Si", "Ge", "Ge", "Si", "Si", "Ge", "Ge", "Si", "Si", "Ge", "Ge", "Si", "Si", "Ge", "Ge", "Si", "Si", "Ge", "Ge", "Si", "Si", "Ge", "Ge", "Ge", "Ge", "Si", "Si", "Si", "Si", "Ge", "Ge", "Ge", "Sc", "Sc", "Ge", "Sc", "Co", "Co", "Si", "Sc", "Si", "Si", "Co", "Sc", "Co", "Sc", "Co", "Sc", "Co", "Co", "Co", "Sc", "Sc", "Sc", "Co", "Co", "Co", "Sc", "Sc", "Sc", "Co", "Co", "Co", "Sc", "Sc", "Sc"], "cartesian_positions_angstrom": [[-2.232, 4.827, -15.474], [-4.714, 5.559, -15.406], [-7.532, 4.014, -15.229], [-2.173, 2.08, -15.364], [-4.504, 2.971, -15.365], [-7.844, 0.969, -15.121], [-6.077, 1.97, -14.226], [-1.472, 5.652, -13.543], [-3.299, 3.901, -13.514], [-5.644, 3.926, -13.238], [-3.813, 1.319, -12.39], [-7.723, 1.746, -12.134], [-7.51, 4.457, -12.003], [-5.093, 3.5, -11.159], [-2.176, 4.084, -11.068], [-1.944, 1.49, -10.072], [-5.878, 1.602, -9.857], [-7.766, 5.62, -9.82], [-4.261, 5.398, -9.816], [-1.936, 2.716, -7.949], [-5.86, 2.776, -7.828], [-7.825, 4.165, -7.875], [-3.889, 4.141, -7.761], [-3.901, 0.022, -5.854], [-0.008, -0.014, -5.889], [-5.891, 1.373, -5.877], [-1.944, 1.405, -5.905], [-1.96, 2.772, -3.921], [-5.881, 2.772, -3.921], [-3.921, 4.158, -3.921], [0.0, 4.158, -3.921], [0.0, 0.0, -1.96], [-3.921, 0.0, -1.96], [-1.96, 1.386, -1.96], [-5.881, 1.386, -1.96], [-5.881, 2.772, 0.0], [-1.96, 2.772, 0.0], [0.0, 4.158, 0.0], [-3.921, 4.158, 0.0], [-3.921, 0.0, 1.96], [0.0, 0.0, 1.96], [-5.881, 1.386, 1.96], [-1.96, 1.386, 1.96], [-1.96, 2.772, 3.921], [-5.881, 2.772, 3.921], [-3.921, 4.158, 3.921], [0.0, 4.158, 3.921], [-0.0, 0.02, 5.847], [-3.932, -0.007, 5.896], [-1.973, 1.399, 5.904], [-5.881, 1.389, 5.886], [-7.822, 4.167, 7.772], [-3.955, 4.129, 7.857], [-1.956, 2.797, 7.874], [-5.907, 2.719, 7.891], [-0.1, 5.546, 9.71], [-3.962, 5.495, 9.83], [-1.942, 1.524, 9.897], [-5.965, 1.509, 10.011], [-0.845, 4.092, 11.427], [-3.838, 1.777, 11.903], [-6.034, 4.178, 12.162], [-3.308, 4.561, 12.031], [-0.05, 1.464, 12.3], [-4.206, 0.32, 13.911], [-3.88, 3.282, 13.936], [-5.821, 2.162, 13.981], [-1.295, 4.417, 14.073], [-2.216, 1.734, 14.166], [-6.583, 5.55, 14.464], [-5.303, 1.203, 16.09], [-0.096, 2.005, 16.026], [-2.656, 2.889, 16.167], [-5.224, 3.867, 16.144], [-7.843, 4.806, 16.223], [-2.768, 0.164, 16.304], [-3.989, 4.792, 18.336], [-1.346, 1.104, 18.283], [-6.589, 2.955, 18.247], [-3.99, 2.061, 18.358], [-1.351, 3.847, 18.316], [-6.567, 0.195, 18.29], [-2.699, 2.935, 20.468], [-0.044, 4.82, 20.407], [-5.265, 1.111, 20.473], [-2.68, 0.212, 20.475], [-0.03, 2.014, 20.412], [-5.285, 3.868, 20.48], [-1.341, 1.12, 22.609], [-6.571, 2.973, 22.615], [-3.987, 4.766, 22.633], [-1.34, 3.85, 22.47], [-6.593, 0.193, 22.551], [-3.994, 2.024, 22.764]]}}], "notes_on_the_results": {"notes": ["in its cell the two crystals have mixed, so the interface isn't abrupt: the barrier there is that of the mixed layer found, and not of the contact's own crystal and face, and the interface energy includes the heat of that reaction, as far as this thin cell and short search let it go", "the search could add or remove atoms at the chemical potentials given, as if from a reservoir, and the interface energy includes what that gained; had the two crystals been their only source, with pure elements left over, the same cells would give −0.38 J/m², or less if those elements reacted in turn"]}, "run_times": ["structure search with the learned potential PET-MAD, 5 runs (94 to 194 atoms): 414 to 1,100 s each on 16 vCPUs (AMD EPYC, Intel Xeon).", "r²SCAN relaxation in our DFT code (94 atoms): 49 s on 16 vCPUs (AMD EPYC).", "r²SCAN single point in our DFT code (94 atoms): 652 s on 16 vCPUs (Intel Xeon)."]}